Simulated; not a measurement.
{"formula": "TaCrIr2", "space_group": "P4/mmm", "property": "orbital make-up of the electronic states", "method": {"name": "r²SCAN, with Löwdin's projections of the states", "program": "our DFT code", "known_error": "In our tests on 61 crystals, our DFT code and VASP agreed within 0.05 eV on a centre and 1 point on a share nine times in ten, but another choice of orbitals often changes a share by 10 to 60% of itself, and typically moves a centre by 0.1 eV, or by 0.3 for an early metal's d and 0.7 for a metal's p."}, "notes": ["Our DFT code projects the states on free atoms' orbitals, made orthogonal by Löwdin's method, and our own script averages over energy, so counts and shares are approximate.", "A shell's centre is the mean energy of the middle 80% of its filled states, over all its element's atoms, and its marks are the means around their 10% and 90% points. Its count includes its share of the bonds, so a formally empty shell has one too.", "Energies are from the Fermi level, and states are counted down to −12 eV, or −17 for Ta 5d and Cr 3d. A shell may have gaps between its marks, so its centre is a mean and needn't be a level. Weight in a distant band can pull a mark far out, and the centre too.", "Densities of states are of both spins, and are converged to about 5%, except beside narrow peaks and in dips. Those at the Fermi level are averaged over about 0.1 eV, so beside a steep edge they take in its tail.", "The rest of the states lies in shells that aren't named, such as most elements' outer s, or in no orbital, as between the atoms. Most metals' empty p shells aren't projected on, so their neighbours' counts and shares take in part of that weight.", "These states are calculated without spin–orbit coupling, which would split Ir 5d and Ta 5d.", "The remaining notes are on the crystal's structure and ground state.", "r²SCAN puts the magnetic metals Cr, Fe and Co too low in energy beside many of their compounds, so one that has been made can seem unstable, most of all where that element is among its competing phases.", "r²SCAN can give a metal moments that are too large, or that the real one lacks, and can choose the wrong order."], "caution": "The crystal's structure or ground state is in some doubt; see the notes after the results.", "structure": {"cell": {"a": 4, "c": 3.71}, "sites": [["Ta", "1a", 0, 0, 0], ["Cr", "1c", 0.5, 0.5, 0], ["Ir", "2e", 0, 0.5, 0.5]], "relaxed_in": "r²SCAN", "starting_structure": "a calculated one from the Alexandria database"}, "values": {"filled_shells": {"Ta 5d": {"electrons_per_atom": 3.9, "centre_eV": -3.6, "lower_mark_eV": -6.0, "upper_mark_eV": -1.0}, "Cr 3d": {"electrons_per_atom": 4.9, "centre_eV": -2.2, "lower_mark_eV": -5.1, "upper_mark_eV": -0.6}, "Ir 5d": {"electrons_per_atom": 7.9, "centre_eV": -3.5, "lower_mark_eV": -5.6, "upper_mark_eV": -1.2}}, "states_at_the_fermi_level_per_eV_per_atom": 0.32, "mean_states_per_eV_per_atom_in_ranges_from_the_fermi_level": {"−1.5 to 0 eV": 0.91, "−0.3 to 0 eV": 0.44, "0 to 0.3 eV": 0.3, "0 to 1.5 eV": 0.64}, "shares_at_the_fermi_level_percent": {"Ir 5d": 36, "Cr 3d": 34, "Ta 5d": 18, "the rest": 13}, "states_at_the_fermi_level_per_eV_per_atom_of_its_element": {"Ta 5d": 0.23, "Cr 3d": 0.43, "Ir 5d": 0.23}}, "ground_state": {"method": "r²SCAN", "program": "our DFT code", "energy_above_hull_meV_per_atom": 6, "magnetic_order": "antiferromagnetic"}, "notes_on_the_results": {"notes": ["Within 1.5 eV of the Fermi level the density of states, per eV and atom and averaged over about 0.1 eV, is highest (1.33) at −1.00 eV. Within 1.5 eV of the Fermi level it is lowest (0.28) at +0.10 eV.", "The remaining notes are on the crystal's structure and ground state.", "In its magnetic order, a distortion strains the crystal by up to 0.4%, which is averaged out in the structure that is given."]}, "run_times": {"this_property": ["Our DFT code, r²SCAN single point with density of states (8 atoms, 450 k-points, 2,448-point k-mesh for the density of states, spin-polarised): 26 s on 16 vCPUs (AMD EPYC)."]}}